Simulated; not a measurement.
{"formula": "Al2Ge2O7", "space_group": "C2/c", "property": "point defect", "of": {"defect": "O vacancy", "site": ["O", "4e", 0, 0.6657, 0.25]}, "method": {"name": "r²SCAN supercell at one k-point, searched from several starting structures in PBEsol, corrected for its size, and set against HSE06's band edges", "program": "VASP 6.6.1, with our DFT code for the band edges and the permittivity, and pydefect 0.10.1 for the correction", "known_error": "Seven anion vacancies' levels were 0.6 eV from measured ones on average; formation energies were 0.5 eV off for Schottky and Frenkel pairs, nearly all in halides, and a like calculation of neutral oxygen vacancies was 0.8 eV off."}, "notes": ["The remaining notes are on the crystal's structure and ground state.", "The gap in r²SCAN is typically 20 to 30% too narrow, by our tests."], "caution": "Some of these results are doubtful; see the notes after them.", "values": {"host_band_gap_eV": 5.62, "stable_charges": [2, 0, -1], "transition_levels": [{"charges": "+2/0", "above_valence_band_eV": 2.25, "below_conduction_band_eV": 3.37}, {"charges": "0/-1", "above_valence_band_eV": 5.09, "below_conduction_band_eV": 0.53}], "formation_energy_with_fermi_level_at_valence_band_top_eV": {"+2": -3.87, "0": 0.62, "-1": 5.71, "-2": 11.5}, "formation_energy_with_fermi_level_in_mid_gap_eV": 0.62, "growth_for_these_energies": {"favours_the_defect": "most", "chemical_potentials_from_elements_at_0_K_eV": {"O": -2.73}, "in_equilibrium_with": ["the phases into which the crystal would decompose, in its place", "elemental Ge", "solid Al₂GeO₅ (structure by analogy)"]}, "opposite_growth": {"chemical_potentials_from_elements_at_0_K_eV": {"O": -1.1}, "in_equilibrium_with": ["the phases into which the crystal would decompose, in its place", "O₂ gas at 1000 K and 1 bar"], "adds_to_formation_energy_eV": 1.63}, "unpaired_electrons": {"+2": 0, "0": 0, "-1": 1}, "capture_of_a_carrier": {"charge_before": -1, "captures": "hole", "zero_phonon_line_eV": 5.09, "relaxation_energy_eV": 1.17, "mean_phonon_energy_meV": 71, "huang_rhys_factor": 16.4, "classical_barrier_to_nonradiative_capture_eV": 3.3, "emission_peak_if_radiative_eV": 3.92, "emission_width_at_300_K_eV": 0.72}}, "structure": {"cell": {"a": 7.159, "b": 7.742, "c": 9.716, "beta": 110.5}, "sites": [["Al", "8f", 0.1706, 0.0769, 0.4788], ["Ge", "8f", 0.2406, 0.2518, 0.7945], ["O", "4e", 0, 0.6657, 0.25], ["O", "8f", 0.1008, 0.0831, 0.1026], ["O", "8f", 0.2111, 0.2723, 0.3714], ["O", "8f", 0.2135, 0.4314, 0.1016]], "relaxed_in": "r²SCAN", "starting_structure": "a measured one from the Crystallography Open Database"}, "ground_state": {"method": "r²SCAN", "program": "our DFT code", "energy_above_hull_meV_per_atom": 28, "magnetic_order": "none"}, "notes_on_the_results": {"notes": ["Charges from +2 to −2 were calculated, in a supercell of 88 atoms whose images lie 9.8 Å apart. There, at one mean-value k-point, away from Γ, VASP relaxed 16 defect structures with PBEsol, and then, with r²SCAN, the best at each charge that the defect held. A relaxation stops, often at its first step in the second functional, once it is predicted to gain under 4 meV more in the first or 8 meV in the second, and that gain is counted. One that runs out of steps may have up to 50 meV left. The size correction (after Kumagai and Oba) uses a static permittivity of 6.1 to 9.1 by axis. Of three sites it is on the one that is lowest at a charge of +2, by 0.62 and 0.85 eV in PBEsol. Its other charges were started only there, and on another site its levels may differ. Of the four sites that O has, only three were calculated.", "Aligned by the mean electrostatic potential, HSE06's valence-band top lies 0.86 eV below r²SCAN's, and its conduction-band bottom 0.30 eV above r²SCAN's, whose gap is 4.46 eV with the supercell's settings. Unless it is said below, a deep level stays put while those edges move, so its depth changes by that edge's shift.", "The level (+2/0) takes more than one electron at once (negative U), and there the charge +1 lies 1.21 eV higher.", "At a charge of +2, one Ge atom nearby moves 1.0 Å away from the site, and then has 4 O at 1.68 to 1.94 Å, while one other Ge atom moves 1.0 Å away from the site. At a charge of 0, its 2 nearest Ge (at first 1.74 Å away) move about 0.35 Å inwards. At a charge of −1, with one unpaired electron and 56% of the atoms' spin on two Ge, its 2 nearest Ge (at first 1.74 Å away) move about 0.2 Å inwards.", "These energies put the crystal 28 meV per atom above its competing phases of other formulas, which is within the functional's error, so it is taken as level with them, which narrows the chemical potentials' range or fixes them.", "At a charge of −1 the defect can capture a hole from the valence-band top, which frees 5.09 eV. The atoms then move, by 3.9 amu^½ Å in mass-weighted distance, and give 1.17 eV to phonons, so the emission peaks at 3.92 eV. Of that relaxation, 0.38 eV is the correction for the cell's size, mostly for the ions' polarisation beyond it. The motion and its forces are only those within the cell. By the forces that set off that motion, the phonons' mean energy is 71 meV, and so the Huang–Rhys factor is 16. That makes the band 0.68 eV wide at half its height in the cold, and 0.72 eV at 300 K. The two states' parabolas cross 3.3 eV up, which is the classical barrier to capture without light. Any error in HSE06's gap passes into these energies. Stiff modes rule the phonons' mean energy, so the Huang–Rhys factor is a lower bound. The hole is taken from its band's edge, though by this method it first traps itself in this crystal, by 1.00 eV, which would lower the zero-phonon line by as much. In our tests in GaN, this method's emission peaks were 0.15 to 0.9 eV too low.", "With the Fermi level at the valence-band top, the formation energy is −0.41 eV at a charge of +1. By these runs that charge is never stable.", "O₂ is taken as no richer than at 1000 K and 1 bar, and all else is at 0 K. With the Fermi level less than 1.94 eV above the valence-band top its energy is below zero, so it would form until it had pushed the Fermi level back.", "Only the nearest neighbours are listed, so longer bonds may be left out. HSE06 often makes so wide a gap too narrow, by a few tenths of an eV or, in the widest, by over 2 eV, so levels may lie further from one edge or both than is given, and one just inside the true gap may be missed. The edges' error also passes into the formation energies of charged states, and of those with a shallow or localised carrier."]}, "run_times": {"this_property": ["Our DFT code, r²SCAN single point (22 atoms, 45 k-points): 7 s on 4 vCPUs (AMD EPYC 9R45).", "Our DFT code, HSE06 single point with band energies (22 atoms, 30 k-points, bands at 1 k-point): 48 s on 16 vCPUs (AMD EPYC).", "Our DFT code, r²SCAN single point with band energies (22 atoms, 75 k-points, bands at 4 k-points): 14 s on 4 vCPUs (AMD EPYC).", "Our DFT code, r²SCAN DFPT Γ-point phonons, permittivity and Born charges with their ground state (22 atoms, 45 k-points, further k-points of its own for the field's response): 35 s on 16 vCPUs (AMD EPYC).", "pydefect, finite-size charge corrections, 17 runs: 2 to 3 s each on 4 vCPUs, summing to 35 s.", "Its runs, timed or not, include those on the perfect crystal, and any on an element, but not those behind its hull of competing phases."]}}